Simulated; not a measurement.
{"material": "amorphous Sc₀.₆Ti₀.₄O₁.₇ on monolayer MoS₂", "family": "amorphous insulators on monolayer channels", "design": {"channel": "MoS2", "host": "Sc", "guest": "Ti", "share": 0.4, "nitrogen": 0}, "what": "one periodic stack of amorphous Sc₀.₆Ti₀.₄O₁.₇ and monolayer MoS₂, with two interfaces", "formula": "Mo12Sc26Ti17H8O77S24", "method": "A stack is periodic, with one perfect trigonal prismatic sheet of 12 formula units between the two faces of a film of the insulator. The film was melted and quenched alone by the learned potential PET-MAD, with every mass set to 25 u, and four hydrogens on each face, which extra anions balance (two H₂O in an oxide). Restraints kept it within 21 Å, the anions apart, and each hydrogen on an anion near its face. That potential, with D3's dispersion, laid the sheet on the film and set the stack's height. Then r²SCAN+rVV10 relaxed its atoms for up to about eight steps at Γ, and r²SCAN at one other k-point lined up the sheet and the film's middle by the potentials at their atoms. The insulator's edges are medians over 6 cells of the glass alone, which PET-MAD quenched and r²SCAN relaxed. They are from PBE0 with 1/ε∞ of exact exchange, in one snapshot of PET-MAD's zero-point and 300 K vibrations. The sheet is cut from the 2H crystal, as r²SCAN+rVV10 relaxes that. Its edges are the free sheet's in HSE06, each moved as spin–orbit coupling moves r²SCAN's. The code is our DFT code, but for the crystal, the spin–orbit shifts and the glass's ε∞, which are VASP's.", "check_against_measurements": {"summary": "This method failed its check, against 20 barriers for holes by photoemission on MoS₂ and WS₂ of one or more layers. A change of insulator was 1.31 eV off (root mean square), where 0.5 was allowed and predicting no change gives 1.28. The values were 1.0 eV off, and the worst, one each of TiO₂ and ZnO, 2.5 eV. Three changes of channel on silica were 0.95 eV off, against 0.57. Six conduction edges by internal photoemission were from 0.4 eV too low to 1.4 eV too high. These figures are from before hydrogen was tethered to the anions in the melt. The channel's gap, which the barrier for electrons subtracts, is unchecked, as are the density, the permittivity and the bonds.", "properties": {}}, "caveats": ["The barriers rest on the dipoles of the film's faces, which the potential and the assumed amount of hydrogen set, and the standard errors leave that out. The potential feels no long-range field, and nothing keeps a film unpolarised. So a stack's barriers are for the film's middle, between faces whose own can differ by 2 eV. An insulator that is grown on a sheet may meet it quite differently, and its screening of the sheet's gap isn't included.", "A stack has a gap if r²SCAN gives it over 0.3 eV at its one k-point. The others are averaged in, and the mean is unsound if they are the majority.", "By our own rule, a cell is partly crystallised if its cations' strongest Bragg peak is over half a perfect crystal's. Glassy ones have 0.15 to 0.4 of it, and some lie between.", "The hybrid's gaps of these glasses can miss those of real films by about 2 eV either way. Silica's is 9.9 eV against a measured 8.9 (Afanas'ev and Stesmans, 2000).", "The quick quench leaves defects in some films, such as molecules of water, or silicon with under four anions."], "this_stack": {"electron_barrier_ev": 1.09, "hole_barrier_ev": 2.055, "r2scan_gap_at_one_k_point_ev": 1.969}, "mean_of_all_stacks": {"electron_barrier_ev": 1.557, "hole_barrier_ev": 1.588, "percent_with_a_gap": 100.0}, "partly_crystallised": false, "strongest_bragg_peak_of_the_cations": 0.257, "closest_pair_across_without_hydrogen": {"atoms": "S–O", "angstrom": 2.8}, "hydrogens_on_no_anion": 0, "oxygens_with_two_or_more_hydrogens": 0, "quench_ps": 14.1, "structure_from_learned_potential": {"lattice_angstrom": [[11.0, 0.0, 0.0], [-5.5, 9.526, 0.0], [0.0, 0.0, 24.029]], "sites_fractional": [["Mo", 0.1567, 0.6698, 0.0667], ["S", 0.8212, 0.3376, 0.0035], ["S", 0.8202, 0.3361, 0.1311], ["Mo", 0.3217, 0.002, 0.068], ["S", 0.9885, 0.6701, 0.0026], ["S", 0.991, 0.6703, 0.1316], ["Mo", 0.1561, 0.1691, 0.068], ["S", 0.8218, 0.8362, 0.0036], ["S", 0.8222, 0.8355, 0.1332], ["Mo", 0.3228, 0.5031, 0.0666], ["S", 0.9884, 0.1677, 0.0041], ["S", 0.9893, 0.1711, 0.1328], ["Mo", 0.488, 0.8352, 0.0682], ["S", 0.1553, 0.5024, 0.0019], ["S", 0.1574, 0.5039, 0.1312], ["Mo", 0.4882, 0.3359, 0.0677], ["S", 0.1554, 0.0025, 0.0031], ["S", 0.1552, 0.0025, 0.1326], ["Mo", 0.655, 0.6696, 0.068], ["S", 0.3222, 0.3351, 0.0025], ["S", 0.3223, 0.3375, 0.1321], ["Mo", 0.8215, 0.0017, 0.0687], ["S", 0.4898, 0.6706, 0.0029], ["S", 0.4874, 0.6684, 0.1324], ["Mo", 0.6543, 0.1682, 0.0677], ["S", 0.3237, 0.8372, 0.0027], ["S", 0.3212, 0.8353, 0.1325], ["Mo", 0.8213, 0.5037, 0.0675], ["S", 0.489, 0.169, 0.0037], ["S", 0.4881, 0.1695, 0.1325], ["Mo", 0.9886, 0.8362, 0.0678], ["S", 0.6544, 0.503, 0.0031], ["S", 0.6545, 0.5029, 0.1325], ["Mo", 0.9889, 0.3366, 0.0673], ["S", 0.6547, 0.0008, 0.0041], ["S", 0.6544, 0.0026, 0.1334], ["O", 0.1109, 0.6059, 0.7225], ["O", 0.0018, 0.2339, 0.58], ["O", 0.9066, 0.1314, 0.8048], ["Sc", 0.0364, 0.4172, 0.5491], ["O", 0.136, 0.0986, 0.5772], ["O", 0.3335, 0.1334, 0.4904], ["O", 0.2717, 0.8678, 0.5144], ["O", 0.5896, 0.6735, 0.605], ["Ti", 0.9827, 0.7409, 0.3005], ["Ti", 0.0019, 0.9487, 0.6356], ["O", 0.0678, 0.1148, 0.6801], ["O", 0.1641, 0.7936, 0.279], ["Ti", 0.0369, 0.1908, 0.7492], ["O", 0.8981, 0.3758, 0.4839], ["Ti", 0.4288, 0.4575, 0.7528], ["O", 0.8051, 0.632, 0.3496], ["O", 0.5299, 0.6459, 0.362], ["Sc", 0.285, 0.2516, 0.8476], ["O", 0.3838, 0.3473, 0.5881], ["O", 0.7153, 0.3264, 0.7684], ["Sc", 0.8124, 0.2152, 0.4274], ["O", 0.8483, 0.0858, 0.4714], ["Ti", 0.2711, 0.6222, 0.6962], ["O", 0.7058, 0.6045, 0.4476], ["O", 0.2556, 0.4986, 0.6383], ["O", 0.2223, 0.6986, 0.3833], ["Sc", 0.6185, 0.8692, 0.5741], ["O", 0.3649, 0.9965, 0.4093], ["Sc", 0.3012, 0.1435, 0.7246], ["O", 0.99, 0.42, 0.8327], ["O", 0.9482, 0.8715, 0.2746], ["O", 0.7402, 0.2338, 0.2918], ["O", 0.031, 0.1729, 0.3171], ["O", 0.2542, 0.1484, 0.3715], ["O", 0.5868, 0.3788, 0.524], ["O", 0.2338, 0.4284, 0.5339], ["Sc", 0.6043, 0.012, 0.3122], ["O", 0.5821, 0.049, 0.8542], ["Sc", 0.0596, 0.712, 0.5244], ["O", 0.526, 0.2465, 0.6766], ["O", 0.4755, 0.5529, 0.5092], ["Sc", 0.119, 0.7702, 0.6644], ["O", 0.5678, 0.394, 0.325], ["Sc", 0.5317, 0.1683, 0.8078], ["O", 0.3994, 0.1635, 0.8758], ["O", 0.0013, 0.3195, 0.3917], ["Sc", 0.679, 0.6315, 0.5352], ["O", 0.8647, 0.5748, 0.2509], ["O", 0.2723, 0.4948, 0.4216], ["O", 0.8436, 0.5929, 0.5453], ["O", 0.0497, 0.5921, 0.5982], ["O", 0.9739, 0.3817, 0.2286], ["O", 0.4459, 0.7683, 0.4425], ["O", 0.8115, 0.1744, 0.9116], ["Sc", 0.9684, 0.0495, 0.5209], ["O", 0.1486, 0.1886, 0.4583], ["Ti", 0.421, 0.9173, 0.469], ["Sc", 0.2241, 0.5089, 0.8292], ["O", 0.6921, 0.3203, 0.4041], ["Ti", 0.4073, 0.5614, 0.5867], ["O", 0.3765, 0.454, 0.8282], ["Ti", 0.2686, 0.858, 0.3418], ["O", 0.3826, 0.608, 0.7473], ["Sc", 0.3605, 0.3356, 0.4968], ["O", 0.0679, 0.8396, 0.5884], ["Ti", 0.8524, 0.4959, 0.6132], ["Ti", 0.3552, 0.6398, 0.3566], ["O", 0.4207, 0.8168, 0.3197], ["O", 0.8529, 0.9614, 0.6028], ["O", 0.4172, 0.0424, 0.7478], ["Sc", 0.7622, 0.4518, 0.4738], ["Sc", 0.2615, 0.0143, 0.5663], ["Sc", 0.9372, 0.4064, 0.7491], ["O", 0.959, 0.6276, 0.4483], ["O", 0.8593, 0.4963, 0.6912], ["O", 0.9719, 0.5077, 0.337], ["Sc", 0.4694, 0.2221, 0.3754], ["O", 0.9721, 0.8209, 0.6863], ["Sc", 0.458, 0.0183, 0.6667], ["Ti", 0.3242, 0.5982, 0.4858], ["O", 0.7477, 0.9741, 0.2813], ["Ti", 0.5991, 0.5348, 0.3792], ["O", 0.3236, 0.3326, 0.6964], ["Ti", 0.6641, 0.4092, 0.7122], ["O", 0.4046, 0.7131, 0.557], ["O", 0.4368, 0.2875, 0.7819], ["O", 0.9017, 0.2323, 0.7033], ["O", 0.2388, 0.4812, 0.3185], ["O", 0.2514, 0.9946, 0.6584], ["O", 0.4645, 0.1176, 0.5872], ["Ti", 0.5275, 0.3058, 0.5958], ["Ti", 0.9552, 0.2534, 0.8631], ["Sc", 0.9024, 0.765, 0.4177], ["O", 0.4319, 0.0638, 0.3081], ["O", 0.086, 0.8478, 0.3694], ["Sc", 0.0255, 0.3657, 0.3034], ["O", 0.036, 0.9137, 0.4773], ["Sc", 0.0531, 0.5236, 0.4162], ["O", 0.1375, 0.3065, 0.8793], ["O", 0.1286, 0.3771, 0.7565], ["Sc", 0.6882, 0.9019, 0.4407], ["O", 0.4527, 0.3807, 0.4178], ["O", 0.8372, 0.9026, 0.3847], ["Sc", 0.8304, 0.1527, 0.6311], ["Sc", 0.1768, 0.2874, 0.383], ["Sc", 0.186, 0.2763, 0.6243], ["O", 0.1594, 0.1367, 0.7843], ["O", 0.7341, 0.8286, 0.511], ["O", 0.6268, 0.0033, 0.6329], ["O", 0.6552, 0.0347, 0.3902], ["O", 0.1549, 0.5939, 0.4952], ["O", 0.2935, 0.6843, 0.8635], ["O", 0.6123, 0.5341, 0.7356], ["Ti", 0.8954, 0.9851, 0.3142], ["Sc", 0.7706, 0.4313, 0.3196], ["O", 0.6715, 0.4721, 0.628], ["O", 0.5804, 0.9843, 0.5063], ["Ti", 0.1993, 0.0448, 0.4371], ["O", 0.327, 0.795, 0.666], ["O", 0.8226, 0.3274, 0.5953], ["H", 0.4102, 0.0858, 0.2719], ["H", 0.7865, 0.2499, 0.2555], ["H", 0.963, 0.4619, 0.2209], ["H", 0.8088, 0.5904, 0.224], ["H", 0.7152, 0.1238, 0.8937], ["H", 0.5996, 0.9789, 0.8384], ["H", 0.3453, 0.7842, 0.8677], ["H", 0.3959, 0.1118, 0.9086]]}, "structure_after_r2scan": {"lattice_angstrom": [[11.0, 0.0, 0.0], [-5.5, 9.526, 0.0], [0.0, 0.0, 24.029]], "sites_fractional": [["Mo", 0.1549, 0.7046, 0.0683], ["S", 0.8208, 0.3711, 0.0035], ["S", 0.8197, 0.3723, 0.132], ["Mo", 0.321, 0.0376, 0.0692], ["S", 0.9886, 0.7056, 0.0031], ["S", 0.9887, 0.7057, 0.1328], ["Mo", 0.1556, 0.2048, 0.0693], ["S", 0.8207, 0.872, 0.0038], ["S", 0.8219, 0.8713, 0.134], ["Mo", 0.3213, 0.5378, 0.0688], ["S", 0.9893, 0.204, 0.0049], ["S", 0.9887, 0.2048, 0.1338], ["Mo", 0.4873, 0.8707, 0.0699], ["S", 0.1547, 0.5375, 0.0034], ["S", 0.1545, 0.5383, 0.1335], ["Mo", 0.4882, 0.3717, 0.0693], ["S", 0.1555, 0.0389, 0.0037], ["S", 0.1541, 0.0373, 0.1341], ["Mo", 0.6546, 0.7053, 0.069], ["S", 0.322, 0.3711, 0.0039], ["S", 0.3217, 0.3718, 0.1342], ["Mo", 0.8213, 0.0379, 0.0693], ["S", 0.4878, 0.7053, 0.0041], ["S", 0.4875, 0.7037, 0.1344], ["Mo", 0.6542, 0.2039, 0.0688], ["S", 0.3224, 0.8718, 0.004], ["S", 0.3199, 0.8705, 0.1343], ["Mo", 0.8213, 0.5389, 0.0679], ["S", 0.4882, 0.2048, 0.0046], ["S", 0.4878, 0.2042, 0.1342], ["Mo", 0.9881, 0.872, 0.0684], ["S", 0.6536, 0.5384, 0.0037], ["S", 0.6558, 0.539, 0.1339], ["Mo", 0.9879, 0.3713, 0.0687], ["S", 0.6528, 0.0354, 0.005], ["S", 0.6547, 0.0383, 0.1348], ["O", 0.1123, 0.5987, 0.7219], ["O", 0.0044, 0.2247, 0.5779], ["O", 0.9084, 0.1285, 0.8044], ["Sc", 0.037, 0.4088, 0.549], ["O", 0.1383, 0.0888, 0.5781], ["O", 0.3352, 0.1245, 0.4911], ["O", 0.2722, 0.8599, 0.5135], ["O", 0.5891, 0.6636, 0.6043], ["Ti", 0.9794, 0.7292, 0.2983], ["Ti", 0.0006, 0.9394, 0.6344], ["O", 0.059, 0.1047, 0.6784], ["O", 0.1615, 0.78, 0.2775], ["Ti", 0.0383, 0.1845, 0.7488], ["O", 0.8999, 0.3647, 0.4827], ["Ti", 0.43, 0.4486, 0.7521], ["O", 0.806, 0.621, 0.3485], ["O", 0.5329, 0.6396, 0.3635], ["Sc", 0.2845, 0.2428, 0.847], ["O", 0.3847, 0.3367, 0.5878], ["O", 0.7178, 0.3202, 0.7679], ["Sc", 0.8109, 0.2025, 0.4263], ["O", 0.8477, 0.0724, 0.4699], ["Ti", 0.2722, 0.6132, 0.6955], ["O", 0.7066, 0.5914, 0.4467], ["O", 0.2549, 0.4887, 0.6373], ["O", 0.2209, 0.6874, 0.382], ["Sc", 0.6207, 0.8597, 0.5728], ["O", 0.3611, 0.9852, 0.4099], ["Sc", 0.3071, 0.1345, 0.7246], ["O", 0.9951, 0.4153, 0.832], ["O", 0.9461, 0.8604, 0.2735], ["O", 0.7221, 0.2172, 0.2919], ["O", 0.0364, 0.1632, 0.3175], ["O", 0.2526, 0.1362, 0.3728], ["O", 0.5873, 0.3703, 0.5231], ["O", 0.2347, 0.42, 0.5335], ["Sc", 0.6019, 0.0007, 0.3114], ["O", 0.5894, 0.0481, 0.8558], ["Sc", 0.0606, 0.7026, 0.5237], ["O", 0.5276, 0.2392, 0.676], ["O", 0.4747, 0.5416, 0.5088], ["Sc", 0.1205, 0.7621, 0.6642], ["O", 0.5675, 0.3835, 0.3253], ["Sc", 0.5358, 0.1631, 0.8086], ["O", 0.3957, 0.1514, 0.8745], ["O", 0.0009, 0.3064, 0.3904], ["Sc", 0.6776, 0.6185, 0.5348], ["O", 0.8629, 0.5615, 0.2498], ["O", 0.2679, 0.4843, 0.4207], ["O", 0.8457, 0.5833, 0.5445], ["O", 0.0509, 0.5829, 0.5977], ["O", 0.9518, 0.3501, 0.2314], ["O", 0.4446, 0.756, 0.4413], ["O", 0.8155, 0.1795, 0.9125], ["Sc", 0.9776, 0.0506, 0.5192], ["O", 0.1508, 0.181, 0.4601], ["Ti", 0.4217, 0.9061, 0.4681], ["Sc", 0.2255, 0.4996, 0.8295], ["O", 0.6893, 0.3085, 0.4045], ["Ti", 0.4068, 0.5535, 0.5858], ["O", 0.3769, 0.4444, 0.8267], ["Ti", 0.2652, 0.8461, 0.3398], ["O", 0.3851, 0.5995, 0.7457], ["Sc", 0.3612, 0.3248, 0.497], ["O", 0.0709, 0.8307, 0.5884], ["Ti", 0.8537, 0.4861, 0.613], ["Ti", 0.357, 0.6322, 0.3567], ["O", 0.4195, 0.8064, 0.3193], ["O", 0.8534, 0.9508, 0.5992], ["O", 0.4247, 0.0367, 0.748], ["Sc", 0.7635, 0.4403, 0.4734], ["Sc", 0.2641, 0.0052, 0.5669], ["Sc", 0.9389, 0.3997, 0.7488], ["O", 0.9604, 0.617, 0.4475], ["O", 0.8605, 0.4894, 0.6907], ["O", 0.9696, 0.491, 0.3369], ["Sc", 0.4699, 0.2125, 0.3754], ["O", 0.9739, 0.813, 0.6856], ["Sc", 0.463, 0.0096, 0.6669], ["Ti", 0.3246, 0.5875, 0.4853], ["O", 0.7507, 0.9686, 0.282], ["Ti", 0.5991, 0.5245, 0.379], ["O", 0.3221, 0.3208, 0.6962], ["Ti", 0.6657, 0.402, 0.7117], ["O", 0.4054, 0.7051, 0.556], ["O", 0.441, 0.2807, 0.781], ["O", 0.9057, 0.2294, 0.7023], ["O", 0.2429, 0.4751, 0.3172], ["O", 0.2557, 0.9857, 0.6588], ["O", 0.4674, 0.1084, 0.5871], ["Ti", 0.5293, 0.2966, 0.5955], ["Ti", 0.9574, 0.2487, 0.8631], ["Sc", 0.9035, 0.7535, 0.4164], ["O", 0.4245, 0.05, 0.3089], ["O", 0.0848, 0.8343, 0.3676], ["Sc", 0.0325, 0.3554, 0.3032], ["O", 0.0365, 0.9042, 0.4765], ["Sc", 0.0546, 0.511, 0.4158], ["O", 0.1401, 0.2985, 0.8783], ["O", 0.1323, 0.3711, 0.7556], ["Sc", 0.6867, 0.8882, 0.4387], ["O", 0.4497, 0.3705, 0.4172], ["O", 0.8391, 0.8922, 0.3836], ["Sc", 0.8353, 0.1423, 0.6309], ["Sc", 0.1782, 0.2764, 0.3843], ["Sc", 0.1877, 0.2671, 0.6248], ["O", 0.1617, 0.1296, 0.7825], ["O", 0.7237, 0.8106, 0.509], ["O", 0.6309, 0.9952, 0.6324], ["O", 0.6501, 0.0223, 0.3902], ["O", 0.1556, 0.5845, 0.495], ["O", 0.2975, 0.6711, 0.8671], ["O", 0.6136, 0.5271, 0.7339], ["Ti", 0.8978, 0.9766, 0.3138], ["Sc", 0.7695, 0.4185, 0.318], ["O", 0.6733, 0.4639, 0.6266], ["O", 0.5811, 0.9727, 0.5053], ["Ti", 0.2024, 0.032, 0.4377], ["O", 0.3302, 0.7866, 0.6655], ["O", 0.8259, 0.3178, 0.5951], ["H", 0.4072, 0.0744, 0.2723], ["H", 0.7845, 0.2382, 0.2593], ["H", 0.945, 0.4307, 0.22], ["H", 0.8056, 0.5756, 0.2229], ["H", 0.7197, 0.1235, 0.894], ["H", 0.5871, 0.9637, 0.8436], ["H", 0.3365, 0.7688, 0.8752], ["H", 0.3926, 0.0992, 0.907]]}, "definitions": "The barrier for holes is the channel's valence edge less the insulator's, and that for electrons is the insulator's conduction edge less the channel's. By our own rule, the glass's valence edge passes over one filled level for every 20 anions, which in oxides usually puts it 0.2 to 0.7 eV under the highest, and with nitrogen can put it further. Its conduction edge passes over up to as many empty levels that are spread over fewer than ten atoms.", "run_times": ["r²SCAN and HSE06 on the channel in our DFT code, 2 runs (3 to 12 atoms): 8 to 30 s each on 16 vCPUs (AMD EPYC, Intel Xeon).", "melt, quench and vibrations of the glass with PET-MAD, 6 runs (108 atoms): 1,281 to 2,616 s each on 4 vCPUs (AMD EPYC, Intel Xeon).", "r²SCAN relaxation of the glass in our DFT code, 6 runs (108 atoms): 129 to 663 s each on 16 vCPUs (AMD EPYC, Intel Xeon).", "levels of the glass in our DFT code, once with HSE06 and twice with dielectric-dependent PBE0, 6 runs (108 atoms): 391 to 522 s each on 16 vCPUs (AMD EPYC, Intel Xeon).", "melt and quench of the film with PET-MAD, 16 runs (128 atoms): 1,856 to 2,106 s each on 4 vCPUs (AMD EPYC).", "relaxation of the sheet on the film with PET-MAD and D3, 16 runs (164 atoms): 491 to 1,086 s each on 4 vCPUs (AMD EPYC).", "r²SCAN+rVV10 relaxation of the stack in our DFT code, 16 runs (164 atoms): 78 to 210 s each on 16 vCPUs (AMD EPYC, Intel Xeon)."]}